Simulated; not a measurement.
{"formula": "Ge2TeSe", "space_group": "Pm", "property": "core-level shift in X-ray photoemission", "of": {"line": "Se 3d", "reference": "2H-NbSe₂, in space group 194"}, "method": {"name": "r²SCAN without spin–orbit coupling, with a core electron lifted to the Fermi level on one atom in a supercell of 32 atoms, and the valence electrons relaxed (ΔSCF). Our own script subtracts the reference crystal's result", "program": "VASP 6.6.1", "known_error": "In our tests on 43 lines of metals it missed the measured shifts by 0.3 eV on average, and Pd's and Pt's in intermetallics were about 0.6 too high."}, "notes": ["A positive shift is a higher binding energy than the reference's. The initial-state part is from the level's depth in the ground state, and the screening part is positive where the hole is screened less well than in the reference. Satellites, vibrations and surfaces are left out.", "The level's depth is from the crystal's own cell, and the screening part from two runs of the supercell with the same settings, with the hole and without. There the hole's atom is a species of its own, and the others may have softer PAW files.", "The reference was calculated at its measured structure."], "caution": "Some of these results are doubtful; see the notes after them.", "structure": {"cell": {"a": 4.276, "b": 4.045, "c": 5.91, "beta": 94.32}, "sites": [["Ge", "1a", 0, 0, 0], ["Ge", "1b", 0.4645, 0.5, 0.4688], ["Te", "1a", 0.9223, 0, 0.5162], ["Se", "1b", 0.3965, 0.5, 0.03]], "relaxed_in": "r²SCAN+rVV10", "starting_structure": "an ordered model of a disordered alloy, made by putting other elements into a structure from the Materials Project or the Crystallography Open Database and relaxing it with the learned potential PET-OMat"}, "values": {"binding_energy_from_the_fermi_level_eV": 54.64, "binding_energy_shift_eV": 1.54, "initial_state_part_eV": 1.31, "screening_part_eV": 0.23, "counted_from": "the Fermi level", "reference_counted_from": "the Fermi level"}, "ground_state": {"method": "r²SCAN+rVV10", "program": "our DFT code", "energy_above_hull_meV_per_atom": 58, "magnetic_order": "none"}, "notes_on_the_results": {"notes": ["The supercell has few carriers with which to screen the hole, and its Fermi level rises by 0.4 eV, so the energy may be too high by up to that much.", "Its levels on this mesh of k-points leave a gap of 0.2 eV, in whose middle the Fermi level is taken to lie.", "The remaining notes are on the crystal's structure and ground state.", "The ground state's bands, in r²SCAN+rVV10, touch or overlap only slightly, and that functional can close a real gap."]}, "run_times": {"this_property": ["VASP, r²SCAN ground state with its core levels, 2 runs: 56 s (6 atoms, 784 k-points) and 2.9 min (4 atoms, 2,112 k-points) on 16 vCPUs (AMD EPYC).", "VASP, r²SCAN ΔSCF core-level binding energy from a ground state and a core-hole run, 2 runs (3×3×3 k-mesh): 3.6 min (32 atoms) and 11 min (54 atoms) on 16 vCPUs (AMD EPYC).", "Together these used 5.0 vCPU-hours.", "Its runs, timed or not, include those on its reference."]}}